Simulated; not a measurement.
{"formula": "C10H12O14Y2", "space_group": "P-1", "property": "Seebeck coefficient against doping and temperature", "of": {"carriers": "electrons"}, "method": {"name": "Boltzmann equation at a constant relaxation time, on HSE06's bands with spin–orbit coupling, as our own script fitted them to its levels and r²SCAN's", "program": "The DFT code and BoltzTraP2 26.3.1", "known_error": "In our only tests with gaps over 1 eV in r²SCAN, on three oxides and TiCoSb, whose gaps reach 2.2 eV, it fell short of all 14 measured coefficients, typically by a third."}, "notes": ["Each mass is that of one parabolic band with as many electrons and the same conductivity or Seebeck coefficient.", "The values without an axis are for grains of all orientations side by side. In so low a symmetry the axes are the conductivity's principal ones, which are found anew at each doping and temperature.", "While one sign of carrier conducts, the coefficient depends on how the relaxation time changes with energy, and not on its length. The second set of values has scattering in proportion to the density of states, which in doped crystals missed measurements by more, nearly always falling short, and sometimes had the wrong sign.", "The highest power factor is sought among the dopings of 10¹⁷ to 10²¹ per cm³ that give the coefficient the carriers' own sign, and leave the Fermi level within 0.5 eV of the gap.", "Doping only moves the Fermi level in the static crystal's bands, which is crude at 10²¹ per cm³. Phonon drag and polarons are left out, and whether the crystal can be so doped or so heated isn't calculated.", "The remaining notes are on the crystal's structure and ground state.", "The gap in r²SCAN+rVV10 is typically 20 to 30% too narrow, by our tests."], "caution": "Some of these results are doubtful; see the notes after them.", "structure": {"cell": {"a": 6.579, "b": 7.424, "c": 7.952, "alpha": 100.81, "beta": 102.55, "gamma": 100.72}, "sites": [["Y", "2i", 0.0375, 0.1162, 0.2988], ["H", "2i", 0.2061, 0.4861, 0.0632], ["H", "2i", 0.3686, 0.147, 0.0945], ["H", "2i", 0.3563, 0.6356, 0.9636], ["H", "2i", 0.4235, 0.6942, 0.3668], ["H", "2i", 0.4455, 0.4473, 0.7462], ["H", "2i", 0.5154, 0.2186, 0.291], ["C", "2i", 0.1215, 0.5371, 0.5162], ["C", "2i", 0.1485, 0.759, 0.0946], ["C", "2i", 0.2999, 0.6301, 0.0822], ["C", "2i", 0.3394, 0.1603, 0.7321], ["C", "2i", 0.4823, 0.6734, 0.2484], ["O", "2i", 0.0516, 0.7956, 0.9539], ["O", "2i", 0.12, 0.8227, 0.2433], ["O", "2i", 0.2014, 0.7018, 0.6127], ["O", "2i", 0.2029, 0.0919, 0.5814], ["O", "2i", 0.2191, 0.4288, 0.446], ["O", "2i", 0.3143, 0.0873, 0.859], ["O", "2i", 0.3664, 0.1773, 0.2192]], "relaxed_in": "r²SCAN+rVV10", "starting_structure": "a measured one from the Crystallography Open Database"}, "values": {"net_doping_per_cm3": [1e+18, 1e+19, 1e+20, 1e+21], "seebeck_coefficient_microvolt_per_K": {"300 K": [-752, -553, -354, -141], "600 K": [-748, -550, -350, -136], "900 K": [-747, -548, -348, -134]}, "seebeck_coefficient_with_scattering_by_density_of_states_microvolt_per_K": {"300 K": [-768, -570, -370, -158], "600 K": [-758, -559, -359, -146], "900 K": [-753, -554, -355, -141]}, "seebeck_coefficient_by_axis_microvolt_per_K": {"best conducting": {"300 K": [-746, -547, -348, -134], "600 K": [-745, -547, -347, -133], "900 K": [-744, -546, -346, -132]}, "second": {"300 K": [-756, -557, -358, -144], "600 K": [-750, -552, -352, -138], "900 K": [-748, -549, -349, -136]}, "third": {"300 K": [-762, -564, -364, -151], "600 K": [-754, -555, -355, -142], "900 K": [-750, -552, -352, -138]}}, "conductivity_over_relaxation_time_1e18_per_ohm_m_s": {"300 K": [0.00024, 0.0024, 0.023, 0.2], "600 K": [0.00013, 0.0013, 0.013, 0.11], "900 K": [8.9e-05, 0.00089, 0.0087, 0.074]}, "conductivity_over_relaxation_time_by_axis_1e18_per_ohm_m_s": {"best conducting": {"300 K": [0.00035, 0.0035, 0.034, 0.29], "600 K": [0.00018, 0.0018, 0.018, 0.15], "900 K": [0.00012, 0.0012, 0.012, 0.1]}, "second": {"300 K": [0.00026, 0.0026, 0.026, 0.23], "600 K": [0.00015, 0.0015, 0.014, 0.12], "900 K": [0.0001, 0.001, 0.0099, 0.084]}, "third": {"300 K": [0.00011, 0.0011, 0.01, 0.094], "600 K": [6.1e-05, 0.00061, 0.0061, 0.053], "900 K": [4.3e-05, 0.00043, 0.0042, 0.036]}}, "fermi_level_above_the_conduction_band_bottom_eV": {"300 K": [-0.21, -0.15, -0.09, -0.02], "600 K": [-0.43, -0.31, -0.19, -0.06], "900 K": [-0.65, -0.47, -0.29, -0.1]}, "conductivity_mass_in_electron_masses": {"300 K": [120, 120, 120, 140], "600 K": [220, 220, 220, 260], "900 K": [320, 320, 320, 380]}, "seebeck_mass_in_electron_masses": {"300 K": [7.4, 7.4, 7.2, 5.6], "600 K": [3.6, 3.6, 3.5, 2.7], "900 K": [2.4, 2.4, 2.3, 1.7]}, "highest_power_factor_over_relaxation_time_1e10_W_per_m_K2_s": {"300 K": 0.48, "600 K": 0.25, "900 K": 0.17}, "doping_at_that_power_factor_per_cm3": {"300 K": 5e+20, "600 K": 5e+20, "900 K": 5e+20}, "seebeck_coefficient_at_that_power_factor_microvolt_per_K": {"300 K": -205, "600 K": -205, "900 K": -206}, "gap_of_these_bands_eV": 5.49}, "ground_state": {"method": "r²SCAN+rVV10", "program": "dft", "energy_above_hull_meV_per_atom": 83, "magnetic_order": "none"}, "notes_on_the_results": {"notes": ["The electrons are so heavy that they may hop rather than move in bands, which the calculation assumes.", "The bands are r²SCAN's, corrected by a fit to HSE06's own levels at 40 k-points. Near the edges the fit misses a point that is left out of it by about 4 meV, on average.", "The bands have a gap of 5.49 eV, against a gap of 4.13 eV in r²SCAN with spin–orbit coupling.", "Within 0.3 eV of their bottom, the conduction bands have minima at the zone-boundary point k = (0.5, −0.5, 0) (one valley). Here k is in the reciprocal axes of the conventional cell. Valleys with a barrier of under 15 meV between them count as one. Where two bands cross, the interpolation can make the crossing look like a valley.", "The sums count the calculated bands' states within 1.2 eV of the band edges, with BoltzTraP2's limit on the Fermi function's argument (fd._FD_XMAX) set to 60. For the second set, our script finds the mean squared velocity at each energy in bins of 0.005 meV, on up to eight randomly shifted k-meshes.", "BoltzTraP2 interpolated the bands from 62 k-points that symmetry leaves distinct, and misses further points near the edges by about 1 meV. As a check, the sums were repeated with those further points in the interpolation, with other random shifts. That changes the given tables of Seebeck coefficients and conductivities by 1% or less, with a coefficient's size taken as at least 86 μV/K and at most 500."]}, "run_times": {"this_property": ["r²SCAN single point, 2 runs (38 atoms): 8 s (36 k-points) and 18 s (120 k-points) on 16 vCPUs (AMD EPYC).", "r²SCAN single point with band energies, 2 runs (38 atoms, 36 k-points): 9 s (bands at 29 k-points) and 20 s (bands at 140 k-points) on 16 vCPUs (AMD EPYC).", "r²SCAN+SOC single point with band energies, 3 runs (38 atoms, 36 k-points): from 26 s (bands at 10 k-points) to 53 s (bands at 62 k-points) on 16 vCPUs (AMD EPYC), summing to 1.9 min.", "Gaussian-process model of a hybrid's correction to the bands, 3 runs: 1 to 2 s each on 4 vCPUs (Intel Xeon), summing to 4 s.", "HSE06+SOC single point with band energies, 4 runs (38 atoms, 18 k-points, light settings): from 77 s (bands at 6 k-points) to 87 s (bands at 9 k-points) on 32 vCPUs (AMD EPYC), summing to 5.5 min.", "BoltzTraP2, band interpolation and Boltzmann transport, 2 runs (38 atoms, 15 bands): 28 s (62 irreducible k-points) and 40 s (102 irreducible k-points) on 4 vCPUs (AMD EPYC).", "BoltzTraP2, band interpolation and search for valleys (38 atoms, 15 bands, 62 irreducible k-points): 2 s on 4 vCPUs (Intel Xeon).", "Together these used 3.7 vCPU-hours."]}}